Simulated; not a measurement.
{"formula": "Mn2(PO4)(P2O7)", "space_group": "P-1", "property": "effective masses", "method": {"name": "r²SCAN+U without spin–orbit coupling or phonons, as the bare bands' conductivity masses, averaged over each edge's carriers at 300 K", "program": "The DFT code and BoltzTraP2 26.3.1"}, "notes": ["A carrier's mass is the harmonic mean over directions.", "The distance to the next band is the least at one k-point, among the states within 0.1 eV of the edge.", "A density-of-states mass is that of one band with both spins which would hold as many carriers.", "The moments are held in their order, which a real crystal may have lost at 300 K. Another order, even of nearly the same energy, can halve or double a heavy mass.", "These masses can depend strongly on the U, and with the same U two codes differed by a quarter in one of our tests. Real carriers in such a crystal may hop as small polarons, which are left out.", "Coordinates of k are in the reciprocal axes of the conventional cell.", "The remaining notes are on the crystal's structure and ground state.", "In our tests on oxides, the gap in r²SCAN with a U missed measured ones by 0.5 eV on average, and was about as often too wide as too narrow.", "r²SCAN+U can choose the wrong magnetic order, or give one to a crystal that really has none.", "With a U, an order of the d orbitals can distort a crystal far more than it really does."], "caution": "Some of these results are doubtful; see the notes after them.", "values": {"electron_mass_mₑ": 3.0, "electron_masses_by_direction_mₑ": {"at 10° from [1−1−1]": 1.6, "at 14° from a": 3.4, "at 19° from [01−1]": 11}, "electron_density_of_states_mass_mₑ": 1.8, "effective_density_of_conduction_states_at_300_K_per_cm3": 6e+19, "conduction_bottom_at": "zone-boundary point k = (0.5, 0.5, 0)", "distance_to_the_next_conduction_band_of_its_spin_eV": 0.2, "distance_to_the_conduction_bottom_of_the_other_spin_eV": 1.53, "hole_mass_mₑ": 6.9, "hole_masses_by_direction_mₑ": {"at 8° from [1−11]": 3.9, "at 17° from [10−1]": 7.4, "at 12° from [110]": 22}, "hole_density_of_states_mass_mₑ": 6.6, "effective_density_of_valence_states_at_300_K_per_cm3": 4.3e+20, "valence_top_at": "near k = (0.18, 0.01, 0.27)", "distance_to_the_next_valence_band_of_its_spin_eV": 0.01, "distance_to_the_valence_top_of_the_other_spin_eV": 0.66}, "structure": {"cell": {"a": 7.084, "b": 7.151, "c": 8.616, "alpha": 72.28, "beta": 71.58, "gamma": 71.38}, "sites": [["Mn", "2i", 0.1134, 0.1412, 0.0357], ["Mn", "2i", 0.3671, 0.3787, 0.4613], ["P", "2i", 0.0447, 0.4657, 0.2436], ["P", "2i", 0.3196, 0.9407, 0.7129], ["P", "2i", 0.4622, 0.8392, 0.2101], ["O", "2i", 0.0374, 0.6337, 0.0823], ["O", "2i", 0.0543, 0.2589, 0.2103], ["O", "2i", 0.1384, 0.5045, 0.6102], ["O", "2i", 0.1378, 0.9696, 0.8734], ["O", "2i", 0.2444, 0.4529, 0.2817], ["O", "2i", 0.262, 0.8957, 0.1593], ["O", "2i", 0.2778, 0.1071, 0.5652], ["O", "2i", 0.3507, 0.2302, 0.9287], ["O", "2i", 0.3803, 0.7275, 0.6903], ["O", "2i", 0.4618, 0.68, 0.3745], ["O", "2i", 0.492, 0.0383, 0.2332]], "relaxed_in": "r²SCAN+U (U = 1.7 eV on Mn)", "starting_structure": "a calculated one from the Materials Project"}, "ground_state": {"method": "r²SCAN+U", "program": "dft", "energy_above_hull_meV_per_atom": 40, "magnetic_order": "ferromagnetic"}, "notes_on_the_results": {"notes": ["The gap of these bands, 0.62 eV, is well under HSE06's, 1.82, but HSE06 can overstate the gaps of such compounds, so either may be the nearer.", "The remaining notes are on the crystal's structure and ground state.", "The crystal's relaxation began in space group C2/c with 32 atoms in the primitive cell, and didn't keep that symmetry.", "The gap depends on the magnetic order: on the k-points of the final runs in r²SCAN+U, an order with opposed spins at +5.8 meV per Mn has a gap about 0.5 eV wider than the given order's."], "on_the_method": {"known_error": "We have no test on magnets or on bands as narrow as its holes', whose masses depend strongly on the functional and the U, and whose real carriers often hop as small polarons."}}, "run_times": {"this_property": ["r²SCAN+U single point with band energies, 6 runs (32 atoms, 120 k-points, spin-polarised): from 46 s (bands at 1 k-point) to 2.2 min (bands at 288 k-points) on 16 vCPUs (AMD EPYC), summing to 9.2 min.", "BoltzTraP2, band interpolation and Boltzmann transport (32 atoms, 5 bands, 531 irreducible k-points): 6 s on 4 vCPUs (Intel Xeon).", "Together these used 2.5 vCPU-hours."]}}